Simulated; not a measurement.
{"series": "Ions by the loss of O from MoO2(OH)ₙ, in the gas", "what_changes": "the number of OH ligands, n", "about": "These values are gathered from the members' own records, and the series may have further members that aren't given here. A pair of members is compared in the methods that have both. The methods disagree on it if two put it in opposite orders, each by more than any stated margin, and it's otherwise too close to tell if one is within that margin. Signs are counted likewise. A percentage is null where the mean size is within the margin. Agreement between methods doesn't show that they're right.", "quantities": [{"quantity": "the threshold at 0 K of dissociative attachment, with the electron on what is lost, in eV", "methods_and_checks": ["A threshold is the least energy that an electron has to bring for the parts at rest, with no barrier or resonance calculated, and a negative one means that the step gives out energy. Single points in PySCF, in a triple-zeta basis with diffuse functions (quadruple zeta for CCSD(T)), on ωB97X-D3(BJ) structures, with a shared spin–orbit shift and, unless the value is vertical, zero-point energy. A member may never have been made. Each ion has the lowest form that any start reached. Other isomers weren't searched for, and may lie lower. Thresholds of attachment aren't checked against measurements."], "members": [{"member": "e⁻ + MoO2 → MoO + O⁻", "note": "CCSD(T) is unsure, since its triples move it by 0.61 eV for this value.", "ωB97M-V": 4.78, "PBE0-D3(BJ)": 4.79, "r²SCAN-D4": 5.06, "B2GP-PLYP-D3(BJ)": 5.27, "CCSD(T)": 5.08}, {"member": "e⁻ + MoO2(OH) → MoO(OH) + O⁻", "ωB97M-V": 4.68, "PBE0-D3(BJ)": 4.73, "r²SCAN-D4": 5.04, "B2GP-PLYP-D3(BJ)": 5.14, "CCSD(T)": 4.99}, {"member": "e⁻ + MoO2(OH)2 → MoO(OH)2 + O⁻", "note": "ωB97M-V is 0.42 eV from CCSD(T) for this value, so the main value is unsure. CCSD(T) is unsure, since its triples move it by 0.62 eV for this value. Its own record has more doubts.", "ωB97M-V": 4.81, "PBE0-D3(BJ)": 5.0, "r²SCAN-D4": 5.38, "B2GP-PLYP-D3(BJ)": 5.44, "CCSD(T)": 5.24}], "agreement": {"margin": 0.05, "all methods": {"on_each_member's_sign": {"agree": 3, "disagree": 0}, "on_each_pair's_order": {"agree": 1, "disagree": 0, "too_close_to_tell": 2}}, "PBE0-D3(BJ) against ωB97M-V": {"on_each_member's_sign": {"agree": 3, "disagree": 0}, "on_each_pair's_order": {"agree": 2, "disagree": 0, "too_close_to_tell": 1}, "mean_difference": 0.0833, "mean_absolute_difference_as_percent_of_the_mean_size": 1.8, "mean_absolute_difference_in_changes_between_members_as_percent_of_their_mean_size": 138.5}, "r²SCAN-D4 against ωB97M-V": {"on_each_member's_sign": {"agree": 3, "disagree": 0}, "on_each_pair's_order": {"agree": 1, "disagree": 0, "too_close_to_tell": 2}, "mean_difference": 0.403, "mean_absolute_difference_as_percent_of_the_mean_size": 8.5, "mean_absolute_difference_in_changes_between_members_as_percent_of_their_mean_size": 223.1}, "B2GP-PLYP-D3(BJ) against ωB97M-V": {"on_each_member's_sign": {"agree": 3, "disagree": 0}, "on_each_pair's_order": {"agree": 2, "disagree": 0, "too_close_to_tell": 1}, "mean_difference": 0.527, "mean_absolute_difference_as_percent_of_the_mean_size": 11.1, "mean_absolute_difference_in_changes_between_members_as_percent_of_their_mean_size": 130.8}, "CCSD(T) against ωB97M-V": {"on_each_member's_sign": {"agree": 3, "disagree": 0}, "on_each_pair's_order": {"agree": 2, "disagree": 0, "too_close_to_tell": 1}, "mean_difference": 0.347, "mean_absolute_difference_as_percent_of_the_mean_size": 7.3, "mean_absolute_difference_in_changes_between_members_as_percent_of_their_mean_size": 100.0}}}, {"quantity": "the threshold at 0 K of dissociative ionisation, in eV", "methods_and_checks": ["A threshold is the least energy that an electron has to bring for the parts at rest, with no barrier or resonance calculated, and a negative one means that the step gives out energy. Single points in PySCF, in a triple-zeta basis with diffuse functions (quadruple zeta for CCSD(T)), on ωB97X-D3(BJ) structures, with a shared spin–orbit shift and, unless the value is vertical, zero-point energy. A member may never have been made. Each ion has the lowest form that any start reached. Other isomers weren't searched for, and may lie lower. The check that follows covers only the members that are marked as within it. On 16 measured thresholds of dissociative ionisation (of halomethanes, three hydrides and three carbonyls), ωB97M-V is off by a mean of 0.25 eV (2.1%), which passes the limit of 3% that was set beforehand, as do its trends."], "members": [{"member": "e⁻ + MoO2 → MoO⁺ + O + 2 e⁻", "note": "The methods disagree on the spin of MoO⁺: the doublet is lower in ωB97M-V, by up to 0.10 eV. The relaxed MoO⁺ is taken as the quartet in every method. CCSD(T) is unsure, since its triples move it by 0.70 eV for this value.", "ωB97M-V": 13.79, "PBE0-D3(BJ)": 13.79, "r²SCAN-D4": 14.23, "B2GP-PLYP-D3(BJ)": 14.04, "CCSD(T)": 13.89}, {"member": "e⁻ + MoO2(OH) → MoO(OH)⁺ + O + 2 e⁻", "note": "ωB97M-V is 0.38 eV from CCSD(T) for this value, so the main value is unsure. CCSD(T) is unsure, since its triples move it by 0.64 eV for this value.", "ωB97M-V": 14.01, "PBE0-D3(BJ)": 14.08, "r²SCAN-D4": 14.6, "B2GP-PLYP-D3(BJ)": 14.38, "CCSD(T)": 14.38}, {"member": "e⁻ + MoO2(OH)2 → MoO(OH)2⁺ + O + 2 e⁻", "ωB97M-V": 14.29, "PBE0-D3(BJ)": 14.31, "r²SCAN-D4": 14.62, "B2GP-PLYP-D3(BJ)": 14.58, "CCSD(T)": 14.53}], "agreement": {"margin": 0.05, "all methods": {"on_each_member's_sign": {"agree": 3, "disagree": 0}, "on_each_pair's_order": {"agree": 2, "disagree": 0, "too_close_to_tell": 1}}, "PBE0-D3(BJ) against ωB97M-V": {"on_each_member's_sign": {"agree": 3, "disagree": 0}, "on_each_pair's_order": {"agree": 3, "disagree": 0}, "mean_difference": 0.03, "mean_absolute_difference_as_percent_of_the_mean_size": 0.2, "mean_absolute_difference_in_changes_between_members_as_percent_of_their_mean_size": 14.0}, "r²SCAN-D4 against ωB97M-V": {"on_each_member's_sign": {"agree": 3, "disagree": 0}, "on_each_pair's_order": {"agree": 2, "disagree": 0, "too_close_to_tell": 1}, "mean_difference": 0.453, "mean_absolute_difference_as_percent_of_the_mean_size": 3.2, "mean_absolute_difference_in_changes_between_members_as_percent_of_their_mean_size": 52.0}, "B2GP-PLYP-D3(BJ) against ωB97M-V": {"on_each_member's_sign": {"agree": 3, "disagree": 0}, "on_each_pair's_order": {"agree": 3, "disagree": 0}, "mean_difference": 0.303, "mean_absolute_difference_as_percent_of_the_mean_size": 2.2, "mean_absolute_difference_in_changes_between_members_as_percent_of_their_mean_size": 24.0}, "CCSD(T) against ωB97M-V": {"on_each_member's_sign": {"agree": 3, "disagree": 0}, "on_each_pair's_order": {"agree": 3, "disagree": 0}, "mean_difference": 0.237, "mean_absolute_difference_as_percent_of_the_mean_size": 1.7, "mean_absolute_difference_in_changes_between_members_as_percent_of_their_mean_size": 54.0}}}, {"quantity": "the threshold at 0 K of dissociative attachment, with the electron on what remains, in eV", "methods_and_checks": ["A threshold is the least energy that an electron has to bring for the parts at rest, with no barrier or resonance calculated, and a negative one means that the step gives out energy. Single points in PySCF, in a triple-zeta basis with diffuse functions (quadruple zeta for CCSD(T)), on ωB97X-D3(BJ) structures, with a shared spin–orbit shift and, unless the value is vertical, zero-point energy. A member may never have been made. Each ion has the lowest form that any start reached. Other isomers weren't searched for, and may lie lower. Thresholds of attachment aren't checked against measurements."], "members": [{"member": "e⁻ + MoO2 → MoO⁻ + O", "note": "The methods disagree on the spin of MoO⁻: the sextet is lower in PBE0-D3(BJ) and r²SCAN-D4, by up to 0.23 eV. The relaxed MoO⁻ is taken as the quartet in every method.", "ωB97M-V": 5.07, "PBE0-D3(BJ)": 5.24, "r²SCAN-D4": 5.67, "B2GP-PLYP-D3(BJ)": 5.59, "CCSD(T)": 5.24}, {"member": "e⁻ + MoO2(OH) → MoO(OH)⁻ + O", "ωB97M-V": 5.08, "PBE0-D3(BJ)": 5.28, "r²SCAN-D4": 5.75, "B2GP-PLYP-D3(BJ)": 5.54, "CCSD(T)": 5.32}, {"member": "e⁻ + MoO2(OH)2 → MoO(OH)2⁻ + O", "note": "CCSD(T) is unsure, since its triples move it by 0.66 eV for this value.", "ωB97M-V": 5.0, "PBE0-D3(BJ)": 5.22, "r²SCAN-D4": 5.72, "B2GP-PLYP-D3(BJ)": 5.55, "CCSD(T)": 5.26}], "agreement": {"margin": 0.05, "all methods": {"on_each_member's_sign": {"agree": 3, "disagree": 0}, "on_each_pair's_order": {"agree": 0, "disagree": 0, "too_close_to_tell": 3}}, "PBE0-D3(BJ) against ωB97M-V": {"on_each_member's_sign": {"agree": 3, "disagree": 0}, "on_each_pair's_order": {"agree": 1, "disagree": 0, "too_close_to_tell": 2}, "mean_difference": 0.197, "mean_absolute_difference_as_percent_of_the_mean_size": 3.9, "mean_absolute_difference_in_changes_between_members_as_percent_of_their_mean_size": 62.5}, "r²SCAN-D4 against ωB97M-V": {"on_each_member's_sign": {"agree": 3, "disagree": 0}, "on_each_pair's_order": {"agree": 0, "disagree": 0, "too_close_to_tell": 3}, "mean_difference": 0.663, "mean_absolute_difference_as_percent_of_the_mean_size": 13.1, "mean_absolute_difference_in_changes_between_members_as_percent_of_their_mean_size": 150.0}, "B2GP-PLYP-D3(BJ) against ωB97M-V": {"on_each_member's_sign": {"agree": 3, "disagree": 0}, "on_each_pair's_order": {"agree": 0, "disagree": 0, "too_close_to_tell": 3}, "mean_difference": 0.51, "mean_absolute_difference_as_percent_of_the_mean_size": 10.1, "mean_absolute_difference_in_changes_between_members_as_percent_of_their_mean_size": 112.5}, "CCSD(T) against ωB97M-V": {"on_each_member's_sign": {"agree": 3, "disagree": 0}, "on_each_pair's_order": {"agree": 1, "disagree": 0, "too_close_to_tell": 2}, "mean_difference": 0.223, "mean_absolute_difference_as_percent_of_the_mean_size": 4.4, "mean_absolute_difference_in_changes_between_members_as_percent_of_their_mean_size": 112.5}}}]}